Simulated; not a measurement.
{"formula": "BaP4Te2", "space_group": "Pnma", "property": "band gap", "method": {"name": "HSE06, without phonons or spin–orbit coupling, but for the values that name the coupling", "program": "dft", "known_error": "In our tests on 150 semiconductors to which it gave 1 to 4 eV, HSE06 missed the measured gap by 0.3 eV on average, and was up to about 1 eV too narrow in ionic ones."}, "notes": ["HSE06's band edges were sought on its k-mesh, at points where the ground state's bands lie at or near their edges, and where its own levels pointed to a narrower gap. So a place that symmetry doesn't fix is usually taken from those bands, and is only rough.", "The change that spin–orbit coupling makes to the gap is from HSE06 made self-consistent with it.", "In our tests on 16 gaps under 4 eV, HSE06 with the coupling was 0.2 eV narrower than measured on average, and it can be 1 eV narrower in an ionic crystal.", "Coordinates of k are in the reciprocal axes of the conventional cell."], "values": {"band_gap_eV": 1.7, "gap_type": "indirect", "valence_top_at": "near k = (0, 0.06, 0.21)", "conduction_bottom_at": "Γ", "least_direct_gap_eV": 1.85, "least_direct_gap_at": "near k = (0, 0, 0.1)", "band_gap_with_spin_orbit_eV": 1.65, "least_direct_gap_with_spin_orbit_eV": 1.79}, "structure": {"cell": {"a": 16.564, "b": 6.498, "c": 7.095}, "sites": [["Ba", "4c", 0.1621, 0.25, 0.1003], ["P", "4c", 0.0967, 0.25, 0.6659], ["P", "4c", 0.3785, 0.25, 0.1206], ["P", "8d", 0.0651, 0.0063, 0.4619], ["Te", "4c", 0.2473, 0.25, 0.5952], ["Te", "4c", 0.4373, 0.25, 0.4404]], "relaxed_in": "r²SCAN+rVV10", "starting_structure": "a measured one from the Crystallography Open Database"}, "ground_state": {"method": "r²SCAN+rVV10", "program": "dft", "energy_above_hull_meV_per_atom": 0, "band_gap_eV": 1.3, "band_gap_with_spin_orbit_eV": 1.26, "magnetic_order": "none"}, "notes_on_the_results": {"notes": ["At their nearest, the two edges' k-points lie 0.19 Å⁻¹ apart."]}, "run_times": {"this_property": ["HSE06 single point with band energies (28 atoms, 18 k-points, bands at 3 k-points): 44 s on 32 vCPUs (AMD EPYC).", "HSE06 single point with band energies (28 atoms, 9 k-points, bands at 2 k-points): 47 s on 16 vCPUs (AMD EPYC).", "HSE06+SOC single point with band energies (28 atoms, 9 k-points, bands at 2 k-points): 9.2 min on 8 vCPUs (AMD EPYC).", "Together these used 1.8 vCPU-hours."]}}